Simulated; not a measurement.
{"formula": "La4AlSi3", "space_group": "Pmm2", "property": "electric field gradients and quadrupole couplings", "method": {"name": "r²SCAN", "program": "dft", "known_error": "In our tests on 74 crystals, none a known magnet or with a U, 83 quadrupole couplings lay typically 10% from the measured ones, but small ones can be far off, and in four salts with nearly degenerate d orbitals Fe's Mössbauer splittings were mostly 1.6 to 3 times too large."}, "notes": ["The gradients are for atoms at rest. Vzz is the tensor's principal value of largest size. A coupling is the size of eQVzz/h, for the isotope's tabulated quadrupole moment Q (Stone, IAEA, INDC(NDS)-0833, 2021). A site's number counts its element's sites in the structure's order.", "The gradients are those of the magnetic state, whose order, uneven filling of the orbitals or slight distortion can give a site a gradient or an asymmetry that the structure's symmetry forbids. Where it makes a site's atoms differ, the largest is given. An NQR line leaves out the hyperfine field of that order, which would split it.", "The remaining notes are on the crystal's structure and ground state.", "r²SCAN can give a metal moments that are too large, or that the real one lacks, and can choose the wrong order."], "caution": "Some of these results are doubtful; see the notes after them.", "values": {"sites": {"La1": {"Vzz_1e21_V_per_m2": -2.49, "asymmetry": 0.68, "isotope": "139La", "quadrupole_coupling_size_MHz": 12.4, "highest_NQR_line_MHz": 2.53}, "La2": {"Vzz_1e21_V_per_m2": -2.17, "asymmetry": 0.92, "isotope": "139La", "quadrupole_coupling_size_MHz": 10.8, "highest_NQR_line_MHz": 2.11}, "La3": {"Vzz_1e21_V_per_m2": -2.31, "asymmetry": 0.27, "isotope": "139La", "quadrupole_coupling_size_MHz": 11.5, "highest_NQR_line_MHz": 2.44}, "La4": {"Vzz_1e21_V_per_m2": -3.86, "asymmetry": 0.38, "isotope": "139La", "quadrupole_coupling_size_MHz": 19.2, "highest_NQR_line_MHz": 4.06}, "Al": {"Vzz_1e21_V_per_m2": 1.08, "asymmetry": 0.36, "Vzz_axis": "along a", "isotope": "27Al", "quadrupole_coupling_size_MHz": 3.82, "highest_NQR_line_MHz": 1.12}, "Si1": {"Vzz_1e21_V_per_m2": -3.12, "asymmetry": 0.98}, "Si2": {"Vzz_1e21_V_per_m2": -1.04, "asymmetry": 0.28}, "Si3": {"Vzz_1e21_V_per_m2": -3.18, "asymmetry": 0.93}}}, "structure": {"cell": {"a": 4.084, "b": 4.577, "c": 11.503}, "sites": [["La", "1a", 0, 0, 0], ["La", "1b", 0, 0.5, 0.4922], ["La", "1c", 0.5, 0, 0.2798], ["La", "1d", 0.5, 0.5, 0.784], ["Al", "1a", 0, 0, 0.701], ["Si", "1b", 0, 0.5, 0.2043], ["Si", "1c", 0.5, 0, 0.5684], ["Si", "1d", 0.5, 0.5, 0.0756]], "relaxed_in": "r²SCAN", "starting_structure": "a calculated one from the Alexandria database"}, "ground_state": {"method": "r²SCAN", "program": "dft", "energy_above_hull_meV_per_atom": 17, "magnetic_order": "ferrimagnetic", "kind_of_order_is_decided_in_this_method": false}, "notes_on_the_results": {"notes": ["By Löwdin's projections, Al's p orbital along the axis of Vzz holds 0.66 electrons, and the two across it 0.82 each on average. These counts move charge from anions to cations, so they compare only between sites with like neighbours, and to about 0.03 electron. In our tests an imbalance of under 0.2 electron followed the gradient poorly.", "At La1, La2, La3, La4, Si1, Si2 and Si3, a coarser mesh of k-points may change the gradient by up to a quarter, or by 0.04 × 10²¹ V/m² where it is small.", "Where the asymmetry is near 1, Vzz's sign and axis say little."]}, "run_times": {"this_property": ["r²SCAN single point with electric field gradients, 2 runs (8 atoms, spin-polarised): 76 s (880 k-points) and 2.0 min (1,820 k-points) on 16 vCPUs (AMD EPYC).", "r²SCAN single point (8 atoms, 504 k-points, spin-polarised): 28 s on 16 vCPUs (AMD EPYC).", "Together these used 60 vCPU-minutes."]}}